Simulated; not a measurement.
{"formula": "NiIrSn2", "space_group": "Pnnm", "property": "Mössbauer parameters", "of": {"nucleus": "193Ir"}, "method": {"name": "r²SCAN", "program": "dft", "known_error": "These runs use's own PAW data, which differ from the ground state's."}, "notes": ["Spin–orbit coupling is left out, which can move the gradients at and beside Ir and Sn. In our tests it moved some heavy elements' by next to nothing, and Bi's in Bi₂Se₃ by over half."], "structure": {"cell": {"a": 5.288, "b": 7.005, "c": 3.978}, "sites": [["Ni", "2a", 0, 0, 0], ["Ir", "2d", 0, 0.5, 0.5], ["Sn", "4g", 0.2551, 0.3316, 0]], "relaxed_in": "r²SCAN", "starting_structure": "a guess, made by putting other elements into another crystal's structure, and relaxing or resizing it with learned potentials"}, "values": {"sites": {"Ir": {"isomer_shift_mm_per_s": -0.02, "quadrupole_splitting_mm_per_s": -3.81, "Vzz_1e21_V_per_m2": -23.2, "asymmetry": 0.62, "Vzz_axis": "along a (towards a neighbouring Ni)"}}}, "ground_state": {"method": "r²SCAN", "program": "dft", "energy_above_hull_meV_per_atom": 0, "magnetic_order": "none"}, "notes_on_the_results": {"notes": ["The parameters are for atoms at rest. Velocities are for the γ ray of 73 keV. The splitting has the sign of eQVzz, for the ground level's tabulated quadrupole moment Q of +751 mb (Stone, IAEA, INDC(NDS)-0833, 2021).", "By Löwdin's projections in the DFT code, Ir's d orbitals hold 8.22 electrons, and dxy + dx²−y² − (dxz + dyz)/2 − dz² is +0.12, with z along the axis of Vzz. These counts move charge from anions to cations, so they compare only between sites with like neighbours, and to about 0.03 electron. A positive imbalance makes Vzz more positive, but uneven p orbitals, which aren't counted, often outweigh it.", "The isomer shift is against Ir metal, from the density at the nucleus by a straight line that is fitted to the measured shifts of 7 sites. So few sites make the known error itself unsure, and five of them are complex ions, which we calculated in salts of our own choice."]}, "run_times": {"this_property": ["r²SCAN single point with electric field gradients (8 atoms, 2,640 k-points): 2.6 min on 4 vCPUs (Intel Xeon).", "r²SCAN single point with electric field gradients on a coarser k-mesh as a check (8 atoms, 1,260 k-points): 60 s on 4 vCPUs (Intel Xeon).", "r²SCAN single point (8 atoms, 630 k-points): 38 s on 4 vCPUs (AMD EPYC).", "Together these used 17 vCPU-minutes."]}}